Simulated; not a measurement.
{"formula": "Y6BiP4", "space_group": "Cmcm", "property": "relaxed structure and formation energy", "method": {"name": "r²SCAN+rVV10", "program": "dft", "known_error": "On compounds with a large volume per atom in our tests, it missed measured formation enthalpies by 0.06 eV per atom and volumes by 1.7% on average. Its competing phases and elements may have used any of our builds. Put on one zero, their energies agreed within 0.13 meV per atom in nine of ten, but about one magnetic run in fifty ended in another state."}, "notes": ["A learned potential took the relaxation's first steps, and DFT finished it. No distortion of lower symmetry was looked for, except any that an order of spins or orbitals brings, so the crystal may be unstable against one.", "The values with spin–orbit coupling rest on a further run, with no atom moved and the spins started along c. All the others leave it out.", "The hull is built from a list of measured and predicted phases of these elements, in the same method. Most of those were relaxed by a learned potential and then loosely by DFT, which in a few left the potential's cell as it was.", "In our tests the cohesive energies of 22 transition metals missed by 0.4 eV per atom on average, and a compound carries its elements' errors in proportion.", "Without spin–orbit coupling, which lowers free atoms of Tl, Pb, Bi and Po, the cohesive energy is too high.", "The states at the Fermi level are averaged over about 0.1 eV.", "A label such as Y1 counts that element's sites, in the structure's order.", "Our list of phases has no other structure of this formula, so none was compared."], "caution": "Some of these results are doubtful; see the notes after them.", "values": {"formation_energy_eV_per_atom": -1.619, "energy_above_hull_meV_per_atom": 0, "cohesive_energy_eV_per_atom": 5.51, "band_gap_eV": 0.0, "states_at_fermi_level_per_eV_per_atom": 0.35, "unenhanced_sommerfeld_coefficient_mJ_per_K2_per_mol_of_atoms": 0.83, "density_g_per_cm3": 5.25, "volume_Å3_per_atom": 24.93, "magnetic_order": "antiferromagnetic", "kind_of_order_is_decided_in_this_method": true, "net_moment_μB_per_formula_unit": 0.0, "formation_energy_with_spin_orbit_eV_per_atom": -1.614, "band_gap_with_spin_orbit_eV": 0.0, "states_at_fermi_level_with_spin_orbit_per_eV_per_atom": 0.35, "dimensions_of_bonding": 3, "is_polar": false, "nearest_neighbours_Å": {"Y–P": 2.7, "Y–Bi": 3.1}, "neighbours": {"Y1": "6 P (2 at 2.82 and 4 at 2.86 Å) [YP₆ octahedron]", "Y2": "2 P at 2.72 Å (142° apart) and 2 Bi at 3.10 Å [YP₂Bi₂, with angles of 82, 104 and 142°]", "Y3": "5 P (1 at 2.78, 2 at 2.82 and 2 at 2.84 Å) and 1 Bi at 3.74 Å [YP₅ square pyramid]", "Y4": "3 P (1 at 2.70 and 2 at 2.76 Å) and 2 Bi at 3.23 Å [YP₃, with angles of 95°]", "Bi": "8 Y (2 at 3.10, 4 at 3.23 and 2 at 3.74 Å) [1 more Y at 4.27 Å]", "P1 and P2": "6 Y at 2.70 to 2.86 Å"}, "shortest_distances_of_other_pairs_Å": {"Y–Y": 3.77}, "lowest_mixture_of_other_formulas": [{"formula": "Y7BiP5", "space_group": "Cmcm", "share_of_atoms": 0.946, "formation_energy_eV_per_atom": -1.661, "structure_is_by_analogy": true}, {"formula": "Y5Bi3", "space_group": "Pnma", "share_of_atoms": 0.049, "formation_energy_eV_per_atom": -0.889, "structure_is_from": "the Materials Project"}, {"formula": "Y", "share_of_atoms": 0.006}], "energy_above_that_mixture_meV_per_atom": -5}, "structure": {"cell": {"a": 4.07, "b": 13.222, "c": 20.385}, "sites": [["Y", "4a", 0, 0, 0], ["Y", "4c", 0, 0.1613, 0.25], ["Y", "8f", 0, 0.2718, 0.5808], ["Y", "8f", 0, 0.4626, 0.1575], ["Bi", "4c", 0, 0.8381, 0.25], ["P", "8f", 0, 0.0942, 0.1241], ["P", "8f", 0, 0.3629, 0.0418]], "relaxed_in": "r²SCAN+rVV10", "before_relaxation": {"source": "a calculated one from the Alexandria database", "space_group": "Cmcm", "cell": {"a": 4.086, "b": 13.253, "c": 20.501}, "sites": [["Y", "4a", 0, 0, 0], ["Y", "4c", 0, 0.1595, 0.25], ["Y", "8f", 0, 0.2719, 0.5806], ["Y", "8f", 0, 0.4634, 0.1572], ["Bi", "4c", 0, 0.8384, 0.25], ["P", "8f", 0, 0.0945, 0.1235], ["P", "8f", 0, 0.3631, 0.0418]]}}, "notes_on_the_results": {"notes": ["Through its 2 to 6 P, each Y shares edges with 0 to 12 Y, and corners with 6 to 10 Y (Y–P–Y 88 to 179°). That count leaves out Bi.", "The formation energy is relative to hcp Y (ferromagnetic in r²SCAN+rVV10, unlike the real metal; the moments lower that metal by about 40 meV per Y atom), rhombohedral Bi and black P (measured enthalpies usually start from red P or else from white P, which lies higher).", "The relaxed crystal is itself among the listed phases, one from Alexandria.", "DFT often gives a metal weak moments that the real one lacks, so this one's may not be real."]}, "run_times": {"relaxation_and_ground_state": ["The learned potential PET-MAD, first guess at the structure, which DFT may not use (22 atoms): 12 s on 4 vCPUs (AMD EPYC).", "r²SCAN+rVV10 single point, 11 runs: from 8 s (22 atoms, 24 k-points, spin-polarised) to 2.1 min (44 atoms, 48 k-points, spin-polarised, light settings) on 16 vCPUs (AMD EPYC), summing to 6.4 min.", "r²SCAN+rVV10 relaxation, 6 runs: from 18 s (22 atoms, 96 k-points, 5 steps) to 8.1 min (44 atoms, 80 k-points, spin-polarised, 4 steps) on 16 vCPUs, summing to 16 min.", "r²SCAN+rVV10 single point with band energies (44 atoms, 80 k-points, bands at 74 k-points, spin-polarised): 6.5 min on 16 vCPUs (Intel Xeon).", "r²SCAN+rVV10 single point with density of states (44 atoms, 24 k-points, 192-point k-mesh for the density of states, spin-polarised): 4.2 min on 16 vCPUs (Intel Xeon).", "r²SCAN+rVV10+SOC single point with density of states (44 atoms, 24 k-points, 192-point k-mesh for the density of states): 6.6 min on 16 vCPUs (Intel Xeon).", "Together these used 11 vCPU-hours."]}}